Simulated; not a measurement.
{"material": "amorphous Ge₂₉Ga₆Te₆₅", "family": "chalcogenide glasses", "design": {"Ge": 29, "As": 0, "Sb": 0, "Si": 0, "Ga": 6, "chalcogens": {"Te": 100}}, "nominal_atomic_percent": {"Ge": 29, "Ga": 6, "Te": 65.0}, "method": "A learned potential (a NEP fitted to r²SCAN-D3) cooled 16 melts of about 400 atoms from 1400 K at 0.5 K/ps in LAMMPS. The melts were cooled under 0.1 GPa, which was then released. The densities and neighbours are the potential's, at 300 K, over the 16 that stayed amorphous. The mean coordination counts an atom's neighbours, which lie within 1.18 times the sum of the covalent radii. The neighbours are counted in the same way. The rest are means over small cells, which the potential quenched faster. r²SCAN-D3 in the DFT code relaxed the atoms without spin, in a cell whose volume the potential had set, and HSE06 was run on the result. A gap lies between a cell's highest filled and lowest empty levels at Γ. The gap without tail states leaves about four orbitals per hundred atoms out of each band. The formation energy is from the elements' crystals, with no correction. The quench is many orders of magnitude faster than any real melt's, and the glass has no hydrogen or pores, so a deposited film may be denser or lighter. This composition may crystallise or unmix when it is really melted. In tests r²SCAN-D3 lowered the potential's resting cells by 20 to 75 meV/atom, so the potential's structures are approximate.", "check_against_measurements": {"summary": "This method's density was compared with 44 bulk chalcogenide glasses. It was 5% low on average and 12% low at worst, and a change between any two was off by 4.4% (root mean square). Between like glasses of one series it did no better than keeping the volume of an atom constant. The error follows the composition, for a reason that is unchecked. Ge–As–Se glasses with at most 25% Ge and at least 60% Se were 6 to 10% too light and GeS₂ 12%, while selenides with 33 to 40% Ge were within 2%, glasses with Ga within about 3%, and tellurides 0 to 5% too light. The number density is the same quantity over the known mean mass, so it has the same errors. No deposited film was compared, and nor was any gap, formation energy or coordination number.", "properties": {"density": {"bar": "met", "least_change_taken_as_resolved": "13%"}, "number density": {"bar": "met", "least_change_taken_as_resolved": "13%"}}}, "density_g_per_cm3": {"mean": 5.3, "standard_error": 0.01}, "atoms_per_nm3": {"mean": 29.504, "standard_error": 0.057}, "mean_coordination": {"mean": 2.845, "standard_error": 0.006}, "formation_energy_ev_per_atom": {"mean": 0.008, "standard_error": 0.004}, "r2scan_gap_ev": {"mean": 0.364, "standard_error": 0.074}, "r2scan_gap_without_tail_states_ev": {"mean": 0.91, "standard_error": 0.034}, "hse06_gap_ev": {"mean": 0.574, "standard_error": 0.108}, "hse06_gap_without_tail_states_ev": {"mean": 1.218, "standard_error": 0.04}, "each_glass_density_g_per_cm3": [5.271, 5.381, 5.324, 5.331, 5.324, 5.261, 5.283, 5.318, 5.341, 5.304, 5.253, 5.231, 5.25, 5.311, 5.347, 5.277], "neighbours": {"Ga": {"Ge": {"number": 0.036, "distance_angstrom": 2.546}, "Te": {"number": 3.964, "distance_angstrom": 2.649}}, "Ge": {"Ga": {"number": 0.008, "distance_angstrom": 2.546}, "Ge": {"number": 0.321, "distance_angstrom": 2.554}, "Te": {"number": 3.458, "distance_angstrom": 2.701}}, "Te": {"Ga": {"number": 0.366, "distance_angstrom": 2.649}, "Ge": {"number": 1.543, "distance_angstrom": 2.701}, "Te": {"number": 0.41, "distance_angstrom": 2.899}}}, "small_cells": {"asked": 6, "relaxed": 6, "with_hse06": 6, "whose_relaxation_ended_early": 0, "with_crystalline_order": 0}, "run_times": ["a learned potential's quench at 0.5 K/ps in LAMMPS, 4 melts to a run, 4 runs (400 atoms): 5,839 to 6,432 s each on 4 vCPUs (AMD EPYC).", "a learned potential's quench of 6 small cells in LAMMPS (78 atoms): 240 s on 4 vCPUs (AMD EPYC).", "r²SCAN-D3 relaxation, 6 runs (78 to 81 atoms): 113 to 669 s each on 16 vCPUs (AMD EPYC, Intel Xeon).", "r²SCAN-D3 single point, 6 runs (78 to 81 atoms): 10 to 20 s each on 16 vCPUs (AMD EPYC, Intel Xeon).", "HSE06 single point, 6 runs (78 to 81 atoms): 32 to 64 s each on 16 vCPUs (AMD EPYC, Intel Xeon)."]}